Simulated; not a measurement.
{"formula": "ZnSeBr", "space_group": "P2/m", "property": "refractive index and optical absorption", "method": {"name": "r²SCAN+rVV10 by independent particles, moved to HSE06's gap, without excitons, local fields, phonons or spin–orbit coupling", "program": "dft", "known_error": "In our tests on 54 crystals with direct gaps over 1.2 eV, it missed the refractive index measured below the gap by 3% on average, while Abbe numbers were about a quarter too high, and absorption near the edge was often only half the measured."}, "notes": ["Local fields would lower the index and the absorption most for light polarised perpendicular to its layers. In our tests on four layered semiconductors, that index less the one within the layers was 0.2 to 0.6 too high, so a large birefringence may be half the real one, and a small one many times too small or of the wrong sign.", "The onsets share the error of HSE06's gap. In our tests on 150 semiconductors to which it gave 1 to 4 eV, HSE06 missed the measured gap by 0.3 eV on average, and was up to about 1 eV too narrow in ionic ones.", "Coordinates of k are in the reciprocal axes of the conventional cell.", "The remaining notes are on the crystal's structure and ground state.", "The gap in r²SCAN+rVV10 is typically 20 to 30% too narrow, by our tests."], "structure": {"cell": {"a": 6, "b": 3.92, "c": 6.846, "beta": 103.63}, "sites": [["Zn", "2m", 0.1095, 0, 0.3018], ["Se", "2n", 0.185, 0.5, 0.1147], ["Br", "2m", 0.2919, 0, 0.6604]], "relaxed_in": "r²SCAN+rVV10", "starting_structure": "a calculated one from the Alexandria database"}, "values": {"refractive_index_at_long_wavelengths": 2.19, "electronic_permittivity": 4.78, "refractive_index_at_589_nm": 2.28, "refractive_index_at_589_nm_by_polarisation": {"at 33° from c": 2.19, "along b": 2.23, "at 47° from a": 2.42}, "birefringence_at_long_wavelengths": 0.197, "birefringence_at_589_nm": 0.228, "abbe_number": null, "onset_of_direct_absorption_at_1_per_μm_eV": 2.8, "onset_above_band_gap_eV": 0.27, "onset_of_direct_absorption_at_10_per_μm_eV": 4.53, "direct_absorption_at_589_nm_per_μm": 0, "efficiency_of_an_ideal_solar_cell_0.5_μm_thick_by_direct_absorption_percent": 6.0}, "ground_state": {"method": "r²SCAN+rVV10", "program": "dft", "energy_above_hull_meV_per_atom": 47, "magnetic_order": "none"}, "notes_on_the_results": {"notes": ["Every transition is moved up by 0.70 eV, which makes the least direct gap 2.64 eV, as in HSE06. The band gap in HSE06 is 2.53 eV, and without phonons nothing is absorbed between the two.", "The transition across r²SCAN+rVV10's least direct gap, at a point near k = (0.22, 0, 0.2), is weak: its Kane energy 2|p|²/m is 0.41 eV, as a mean over polarisations. The first transition at that point whose mean Kane energy is 1 eV or more lies 1.88 eV higher.", "Some polarisation reaches 1 per μm at 2.65 eV, and at 3.41 eV all of them do, a spread of 0.75 eV. The first polarisation lies along b and the last at 47° from c, 90° apart. In between, the strongest absorption falls back to 1.8 per μm, at 3.31 eV.", "Up to 10 eV, the mean ε₂, smoothed by 0.1 eV, has peaks of 5.5 at 5.2 eV, 6.4 at 6.3 eV, 7.8 at 7.2 eV and 6.5 at 8.9 eV.", "The mean index rises by 0.0866 from 656 to 486 nm, for an Abbe number of 14.8, which doesn't count, since the crystal absorbs at or near those wavelengths.", "Sunlight (AM1.5G) offers 5.8 mA/cm² above the band gap of 2.53 eV, of which a film 500 nm thick on a mirror, with no reflection at its front, absorbs 2.9 by direct transitions. With only the radiative loss of a perfect absorber with that gap, a film's efficiency would be 6.0%.", "The remaining notes are on the crystal's structure and ground state.", "The crystal's relaxation began in space group P-1 with 6 atoms in the primitive cell, and ended within 0.03 Å of the higher symmetry of space group P2/m."]}, "run_times": {"this_property": ["HSE06 single point with band energies (6 atoms, 64 k-points, bands at 2 k-points): 13 s on 16 vCPUs (Intel Xeon).", "r²SCAN+rVV10 single point with independent-particle optics (6 atoms, 112 k-points, 64 bands, k·p interpolation between the k-points): 30 s on 4 vCPUs (Intel Xeon).", "r²SCAN+rVV10 single point with independent-particle optics (6 atoms, 112 k-points, 1 k-point for the optics, 12 empty bands): 16 s on 4 vCPUs (Intel Xeon).", "Together these used 6.5 vCPU-minutes."]}}